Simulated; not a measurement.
{"formula": "CsGeBr3", "space_group": "R3m", "property": "an insulator's quasiparticle gap, as photoemission measures it", "method": {"name": "G₀W₀, starting from the crystal as relaxed in r²SCAN+rVV10", "program": "dft", "settings": {"start": "r²SCAN"}, "as_run": ["G₀W₀ from r²SCAN, by the DFT code, on the structure that r²SCAN+rVV10 relaxed in the DFT code, with the screening's full dependence on frequency and without spin–orbit coupling or phonons."], "by_quantity": ["band gap, least direct gap: G₀W₀ from r²SCAN"], "in_general": "One step of many-body perturbation theory corrects a starting functional's band edges for screened exchange and correlation. Excitons, phonons and spin–orbit coupling, which usually lower absorption edges, are left out. Started from r²SCAN it averaged 0.1 eV above 24 simple solids' measured gaps, and started from HSE06 0.3, scattering by 0.2. From r²SCAN, shallow filled d levels left gaps too narrow, by 1.4 eV in CuCl and 0.5 in ZnO, probably partly because our basis is incomplete. The DFT code calculates the quasiparticle levels. Our own scripts extrapolate them in plane waves and k-points, interpolate the corrections onto the crystal's denser bands, and for heavy atoms may estimate spin–orbit coupling from its effect in r²SCAN."}, "notes": ["G₀W₀ from r²SCAN, by the DFT code, on the structure that r²SCAN+rVV10 relaxed in the DFT code, with the screening's full dependence on frequency and without spin–orbit coupling or phonons."], "values": {"band_gap_by_G₀W₀_from_r²SCAN_in_eV": 2.2, "least_direct_gap_by_G₀W₀_from_r²SCAN_in_eV": 2.2, "excess_of_the_least_direct_gap_over_the_band_gap_by_G₀W₀_from_r²SCAN_in_eV": 0}, "structure": {"cell": {"a": 7.827, "c": 9.849}, "sites": [["Cs", "3a", 0, 0, 0], ["Ge", "3a", 0, 0, 0.4767], ["Br", "9b", 0.1606, 0.8394, 0.3423]], "relaxed_in": "r²SCAN+rVV10", "starting_structure": "a calculated one from the Materials Project"}, "notes_on_the_results": {"notes": ["Band gap by G₀W₀: 2.20 eV, direct, at the zone-boundary point k = (0, 0, 1.5). Here k is in the reciprocal axes of the conventional cell.", "In r²SCAN without rVV10, G₀W₀'s two edge states lie 1.22 eV apart. With bare exact exchange in place of r²SCAN's exchange and correlation they would lie 5.8 eV apart, so screening takes back 3.6 eV. The quasiparticles' weights Z are 0.78 at the top and 0.79 at the bottom.", "Convergence: 216 k-points, with the screening and the empty bands cut off at 100 eV, give an unconverged 1.98 eV. Extrapolating the mesh, from 80 and 216 points, changes that by 0.00 eV. Extrapolating the basis, by runs with harder PAW files and cutoffs of up to 260 eV on a coarser mesh, and by a remainder that is fitted to higher cutoffs in small cells, changes it by +0.22 eV. The numerical error is about ±0.06 eV, mostly from the basis.", "Spin–orbit coupling narrows r²SCAN's gap by 0.05 eV, and with its effect on each edge G₀W₀ would give about 2.15 eV."], "on_the_method": {"caveats": ["The numerical error is about ±0.06 eV, mostly from the basis."], "uncertainty_of_the_calculation": {"band gap": "0.06 eV"}}}, "run_times": {"this_calculation": ["G₀W₀@r²SCAN quasiparticle energies with their ground state, 6 runs (5 atoms): from 5 s (2 k-points, 418 bands, 100 eV screening cutoff) to 54 s (2 k-points, 1,695 bands, 260 eV screening cutoff) on 4 vCPUs (AMD EPYC), summing to 2.5 min.", "G₀W₀@r²SCAN quasiparticle energies with their ground state (5 atoms, 6×6×6 k-mesh, 418 bands, 100 eV screening cutoff): 87 s on 16 vCPUs (Intel Xeon).", "r²SCAN+rVV10 single point with band energies, 2 runs (5 atoms, 54 k-points): 4 s (bands at 1 k-point) and 6 s (bands at 36 k-points) on 4 vCPUs (AMD EPYC).", "r²SCAN single point, 2 runs (5 atoms): 3 s (54 k-points) and 6 s (256 k-points) on 4 vCPUs (AMD EPYC).", "r²SCAN single point with band energies, 3 runs (5 atoms, 54 k-points): from 5 s (bands at 1 k-point) to 12 s (bands at 69 k-points) on 4 vCPUs (AMD EPYC), summing to 24 s.", "r²SCAN+SOC single point with band energies (5 atoms, 54 k-points, with a search for the band edges over many further k-points): 7 s on 16 vCPUs (AMD EPYC).", "Together these used 38 vCPU-minutes."]}}